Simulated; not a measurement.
{"formula": "SrCe5P6", "space_group": "C2/m", "property": "magnetic ground state among collinear orders", "method": {"name": "r²SCAN+rVV10", "program": "dft", "known_error": "On compounds of Ce, Yb and the actinides in our tests, it told rightly whether a magnet has a net moment or is an antiferromagnet in 29 of 41, and gave moments to 30 of 43 that have no magnetic order. Its competing phases and elements may have used any of our builds. Put on one zero, their energies agreed within 0.13 meV per atom in nine of ten, but about one magnetic run in fifty ended in another state."}, "notes": ["The moments are spins alone, and a site's is that within a sphere whose radius is about 0.4 of its atom's shortest bond.", "A label such as Ce1 counts that element's sites, in the structure's order.", "The polarisation is averaged over about 0.1 eV.", "r²SCAN leaves the 4f electron of trivalent Ce at the Fermi level, which can make an insulator a metal. A partly filled 4f shell has several states in r²SCAN, and a calculation can end in one that is up to 0.1 eV per atom above the lowest.", "r²SCAN+rVV10 can give a metal moments that are too large, or that the real one lacks, and can choose the wrong order.", "The moment on Ce is the spin alone, without the orbital moment, which opposes the spin and is usually larger."], "caution": "Some of these results are doubtful; see the notes after them.", "structure": {"cell": {"a": 7.262, "b": 12.571, "c": 7.259, "beta": 109.47}, "sites": [["Sr", "2a", 0, 0, 0], ["Ce", "2d", 0, 0.5, 0.5], ["Ce", "4g", 0, 0.3326, 0], ["Ce", "4h", 0, 0.1651, 0.5], ["P", "4i", 0.2591, 0, 0.7432], ["P", "8j", 0.242, 0.3276, 0.7437]], "relaxed_in": "r²SCAN+rVV10", "starting_structure": "a calculated one from the Alexandria database"}, "values": {"magnetic_order": "ferromagnetic", "kind_of_order_is_decided_in_this_method": false, "net_moment_μB_per_formula_unit": 3.92, "magnetisation_T": 0.15, "site_moments_μB": {"Ce1": 0.75, "Ce2": 0.8, "Ce3": 0.76, "P1": -0.03, "P2": -0.03}, "spin_polarisation_at_fermi_level_percent": 95, "list_of_orders": [{"order": "parallel spins", "energy_meV_per_magnetic_atom": 0}, {"order": "spins opposed in none of the Ce3–Ce3 pairs at 4.15 Å, none of the Ce1–Ce3 pairs at 4.18 Å, half of the Ce2–Ce3 pairs at 4.19 Å and half of the Ce1–Ce2 pairs at 4.20 Å", "energy_meV_per_magnetic_atom": 0.9}, {"order": "spins opposed in all of the Ce3–Ce3 pairs at 4.15 Å, half of the Ce1–Ce3 pairs at 4.18 Å, 1/4 of the Ce2–Ce3 pairs at 4.19 Å and half of the Ce1–Ce2 pairs at 4.20 Å", "energy_meV_per_magnetic_atom": 1.2}]}, "ground_state": {"method": "r²SCAN+rVV10", "program": "dft", "energy_above_hull_meV_per_atom": 0}, "notes_on_the_results": {"notes": ["By their coarse meshes of k-points, the list's energies can be several meV off.", "The magnetic order is undecided, since the lowest states are too close to rank with confidence. One of them has opposed spins and no net moment, and the values are for another.", "This is the lowest state found from 31 collinear starts. The list's distances and energies, per Ce, are from rougher runs with fewer k-points, on the structure relaxed from parallel spins. With the full k-points, and relaxed only where that promised a gain, the best other state lies 1.3 meV per Ce higher. The list leaves out further states, from +1.4 up.", "It isn't a half-metal: the minority spin has a gap of 0.36 eV, but the Fermi level lies 0.23 eV above it."]}}